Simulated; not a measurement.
{"formula": "ZnCr2S4", "space_group": "Fd-3m", "property": "the electronic and static permittivities, Born charges and optical vibrations at Γ", "method": {"name": "a repeat of the dielectric response, starting from the crystal as relaxed in r²SCAN", "program": "VASP 6.6.1", "the_first_calculation_was_run_in": "r²SCAN, with HSE06's ε∞", "as_run": ["The repeat took the electronic permittivity from our DFT code, so it doesn't test that."], "by_quantity": ["static permittivity: r²SCAN, with HSE06's ε∞; with our DFT code's ε∞"], "the_first_calculation_in_general": "Perturbation theory gives the electronic permittivity and, except in most magnets, the Born charges. Where it can't take the ground state's functional, another stands in. Harmonic vibrations give the ions' part. Against measurements, r²SCAN's electronic permittivity was typically 5% off (HSE06's 2%), at worst 31% high or 66% low, and the top frequency 3%. Across 120 crystals, r²SCAN's static permittivity was typically 4% off below 20, and 21% above. Our DFT code gives the electrons' response and force constants. A repeat uses VASP. Our own scripts take slopes where runs give only forces or Berry phases, impose symmetry and sum rules, find the modes, and apply Gonze and Lee's formulas."}, "notes": ["The repeat took the electronic permittivity from our DFT code, so it doesn't test that."], "structure": {"origin_choice": 2, "cell": {"a": 10.004}, "sites": [["Zn", "8a", 0.125, 0.125, 0.125], ["Cr", "16d", 0.5, 0.5, 0.5], ["S", "32e", 0.2596, 0.2596, 0.2596]], "relaxed_in": "r²SCAN", "starting_structure": "a measured one from the Crystallography Open Database"}, "values": {"static_permittivity": "10.2 (with our DFT code's ε∞)", "lowest_optical_vibration_at_Γ_in_cm⁻¹": 130, "highest_vibration_at_Γ_without_the_longitudinal_shift_in_cm⁻¹": 387, "highest_vibration_at_Γ_with_the_longitudinal_shift_in_cm⁻¹": 395}, "notes_on_the_results": {"notes": ["VASP calculated the Born charges from Berry phases, and the vibrations at Γ from displacements, in r²SCAN, for the crystal as our DFT code relaxed it, in its magnetic order.", "Born charges in e, as means over directions: Zn +2.24, Cr +2.29 (principal values +1.69, +1.69 and +3.50), S −1.71.", "Optical vibrations at Γ, without the longitudinal shift, in cm⁻¹: 130* (×3), 132 (×3), 141 (×3), 213 (×2), 245 (×3), 254* (×3), 257 (×2), 291 (×3), 306 (×3), 310 (×2), 311, 329* (×3), 344 (×3), 371* (×3), 379, 387. Those marked * are infrared-active. The lowest one's kinetic energy is 54% Zn, 24% Cr and 22% S, and the highest one's 100% S. With our DFT code's electronic permittivity, the highest frequency with the field of a long polar wave is 395 cm⁻¹.", "With our DFT code's electronic part, whose mean is 7.42, VASP's charges and vibrations give a static permittivity of 10.2. The polar vibrations' mean frequency, weighted by what each adds and taken over inverse squares, is 237 cm⁻¹."]}, "run_times": {"this_calculation": ["VASP, r²SCAN forces in one displaced cell for Γ phonons, 4 runs (14 atoms, 5×5×5 k-mesh, spin-polarised): 6.6 to 13 min each on 16 vCPUs, summing to 41 min.", "VASP, r²SCAN single point with Berry-phase polarisation, 5 runs (14 atoms, 6×6×6 k-mesh, spin-polarised): 6.9 to 23 min each on 16 vCPUs, summing to 78 min.", "Together these used 32 vCPU-hours."]}}